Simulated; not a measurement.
{"formula": "MgRhSn4", "space_group": "I4/mcm", "property": "plasma frequency and Fermi velocity", "method": {"name": "r²SCAN", "program": "The DFT code and BoltzTraP2 26.3.1", "known_error": "In our tests on 28 metals, its plasma frequencies missed the measured ones by 13% in the median and were mostly too high, most of all in the magnets Fe and FeSn, at 1.7 and 2.6 times the measured."}, "notes": ["BoltzTraP2 interpolated the bands from 520 irreducible k-points. The sums over the Fermi surface are at 300 K, without spin–orbit coupling. The plasma frequency is Drude's, unscreened. All electrons are taken to have one mean free path λ, which isn't calculated. Correlations that make electrons heavier are left out.", "The remaining notes are on the crystal's structure and ground state.", "r²SCAN puts grey tin, the reference for Sn, about 0.1 eV per atom too far below white tin, the metal (against the real difference in Mehl et al., arXiv:2010.07168). So a metal's formation energy can be about 0.1 eV too high for each Sn atom, as our fit to measured intermetallics also finds, with a wide scatter. That changes its energy above the hull only where elemental Sn is a competing phase."], "values": {"plasma_frequency_eV": 4.26, "rms_fermi_velocity_1e5_m_per_s": 5.87, "resistivity_times_mean_free_path_1e-16_ohm_m2": 17.6, "lowest_plasma_frequency_eV": 3.39, "highest_plasma_frequency_eV": 5.62, "resistivity_times_mean_free_path_along_best_axis_1e-16_ohm_m2": 11.5, "resistivity_times_mean_free_path_along_worst_axis_1e-16_ohm_m2": 23.9}, "structure": {"cell": {"a": 6.775, "c": 11.685}, "sites": [["Mg", "4c", 0, 0, 0], ["Rh", "4a", 0, 0, 0.25], ["Sn", "16l", 0.1563, 0.6563, 0.1406]], "relaxed_in": "r²SCAN", "starting_structure": "a calculated one, made by putting other elements into a structure from the Materials Project or the Crystallography Open Database and relaxing it with the learned potential PET-OMat"}, "ground_state": {"method": "r²SCAN", "program": "dft", "energy_above_hull_meV_per_atom": 59, "magnetic_order": "none"}, "notes_on_the_results": {"notes": ["The plasma frequency is 3.39 eV in the ab plane and 5.62 along c, with a root mean square of 4.26. On their own k-mesh, these sums have 0.45 states per eV and atom at the Fermi level.", "The resistivity times λ is 23.9 × 10⁻¹⁶ Ω m² in the ab plane and 11.5 along c, with a harmonic mean of 17.6."]}, "run_times": {"this_property": ["r²SCAN single point with band energies (12 atoms, 200 k-points, bands at 38 k-points): 20 s on 4 vCPUs (AMD EPYC).", "r²SCAN single point with band energies, 6 runs (12 atoms, 200 k-points): from 11 s (bands at 84 k-points) to 34 s (bands at 320 k-points) on 16 vCPUs (AMD EPYC), summing to 2.6 min.", "BoltzTraP2, band interpolation and Boltzmann transport, 4 runs (12 atoms, 7 bands): from 7 s (38 irreducible k-points) to 10 s (520 irreducible k-points) on 4 vCPUs (AMD EPYC), summing to 32 s.", "Together these used 45 vCPU-minutes."]}}